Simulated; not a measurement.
{"formula": "ScMg", "space_group": "Pm-3m", "property": "magnetic ordering temperature, exchange couplings and magnons", "method": {"name": "r²SCAN linear response, with a classical Monte Carlo", "program": "The DFT code and UppASD 6.0.2"}, "notes": ["The spins are turned slightly, with all the electrons free to relax, and the energy is mapped on E = −Σ J e·e over pairs of unit vectors, so a positive J favours parallel spins.", "The response is on a k-mesh of 1,000 points, with 52 empty bands and a smearing of 0.1 eV.", "The model leaves out anisotropy, which can hold a collinear order against a small gain.", "The Curie–Weiss temperature is much rougher than an ordering temperature, and can have the wrong sign where couplings compete.", "A coupling's neighbours are the number of such pairs that an atom of its first site has, on average."], "caution": "Some of these results are doubtful; see the notes after them.", "structure": {"cell": {"a": 3.598}, "sites": [["Sc", "1a", 0, 0, 0], ["Mg", "1b", 0.5, 0.5, 0.5]], "relaxed_in": "r²SCAN", "starting_structure": "a calculated one from the Materials Project"}, "values": {"neel_temperature_K": null, "mean_field_temperature_K": null, "curie_weiss_temperature_K": 51, "model_keeps_the_order": false, "magnon_bandwidth_meV": null, "mean_spins_with_what_they_induce_μB": {"Sc": 0.33}, "chief_couplings": [{"pair": "Sc–Sc", "distance_Å": 3.6, "neighbours": 2, "spins": "opposed", "J_meV": 2.67}, {"pair": "Sc–Sc", "distance_Å": 3.6, "neighbours": 4, "spins": "parallel", "J_meV": 1.85}, {"pair": "Sc–Sc", "distance_Å": 5.09, "neighbours": 12, "spins": "67% opposed", "J_meV": -0.86}, {"pair": "Sc–Sc", "distance_Å": 6.23, "neighbours": 8, "spins": "opposed", "J_meV": 0.22}, {"pair": "Sc–Sc", "distance_Å": 7.2, "neighbours": 2, "spins": "parallel", "J_meV": 0.28}, {"pair": "Sc–Sc", "distance_Å": 7.2, "neighbours": 4, "spins": "parallel", "J_meV": 0.2}, {"pair": "Sc–Sc", "distance_Å": 8.05, "neighbours": 8, "spins": "parallel", "J_meV": 0.37}, {"pair": "Sc–Sc", "distance_Å": 8.05, "neighbours": 16, "spins": "half opposed", "J_meV": 0.13}, {"pair": "Sc–Sc", "distance_Å": 8.81, "neighbours": 8, "spins": "parallel", "J_meV": 0.31}, {"pair": "Sc–Sc", "distance_Å": 8.81, "neighbours": 16, "spins": "opposed", "J_meV": 0.04}]}, "ground_state": {"method": "r²SCAN", "program": "dft", "energy_above_hull_meV_per_atom": 0, "magnetic_order": "antiferromagnetic", "kind_of_order_is_decided_in_this_method": false}, "notes_on_the_results": {"notes": ["No d or f shell in it has a moment of over 0.25 μB, so the model takes the atoms with the largest moments for its spins. Such moments needn't act as rigid spins, so its temperatures may be far off.", "In this calculation it is a metal.", "All of one atom's couplings add up to: Sc +7.95 meV. In such a sum each counts as positive where it favours this order. The model fades them out between 7 and 14 Å, and each sum is of the faded ones, though the chief couplings are given whole. Pairs that the crystal's symmetry relates have different couplings in this order, which no Heisenberg model would give. The order also strains the cell, so the pairs' lengths differ from those listed by up to 0.06 Å. The couplings are therefore averaged for all but the magnons, and then add up to: Sc +7.57 meV. In the model, parallel spins lie 2.8 meV per spin below this order, with the structure held.", "Cooled in UppASD, the model ends in another collinear order, 2.8 meV per spin below this order. That gain is 42.7% of the cooled state's energy. In that state the Sc–Sc pairs at 3.60 Å that are opposed in this order have a mean cosine of +1.00, and the Sc–Sc pairs at 5.09 Å that are opposed in this order have a mean cosine of +1.00.", "In a classical Monte Carlo (UppASD) the cooled state orders at 42 K, against 51 K in mean field. Since that state isn't the collinear order that was calculated, neither of its temperatures is given as a value. Couplings from small turns may not hold so far from the calculated order, so they suggest only that turning some spins would lower it. Moments this small change their size as they turn, which the model leaves out, so the temperatures may be wrong by a factor of two or more.", "The remaining notes are on the crystal's structure and ground state.", "The magnetic order is undecided, since the lowest states are too close to rank with confidence. DFT often gives a metal weak moments that the real one lacks, so this one's may not be real.", "In its magnetic order, a distortion strains the crystal by up to 0.8%, which is averaged out in the structure that is given."]}, "run_times": {"this_property": ["r²SCAN single point (4 atoms, 192 k-points, spin-polarised, light settings): 4 s on 4 vCPUs (AMD EPYC).", "r²SCAN single point with exchange couplings (4 atoms, 1,000 k-points, spin-polarised): 9.0 min on 4 vCPUs (Intel Xeon).", "UppASD, classical Heisenberg Monte Carlo temperature scan with the model's ground state (2 spins and 250 couplings per cell, supercells of some thousands of spins): 37 s on 16 vCPUs (Intel Xeon).", "Together these used 46 vCPU-minutes."]}}